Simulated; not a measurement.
{"formula": "SrCoO3", "space_group": "P6_3/mmc", "property": "magnetocrystalline anisotropy and orbital moments", "method": {"name": "r²SCAN with spin–orbit coupling, by second variation with a local stand-in for r²SCAN's exchange–correlation kernel in the spins' response", "program": "dft", "known_error": "On insulators with first-row d³ or high-spin d⁵ ions in our tests, it missed the measured anisotropy by up to 0.35 meV per magnetic atom."}, "notes": ["These values belong to the calculated collinear order, which may well not be the real one, and another order would have others.", "The finest k-mesh has 3,136 points, with 76 empty bands and a smearing of 0.1 eV.", "The remaining notes are on the crystal's structure and ground state.", "In our tests on oxides, the gap in r²SCAN with a U missed measured ones by 0.5 eV on average, and was about as often too wide as too narrow.", "r²SCAN+U can choose the wrong magnetic order, or give one to a crystal that really has none."], "caution": "Some of these results are doubtful; see the notes after them.", "structure": {"cell": {"a": 5.402, "c": 4.71}, "sites": [["Sr", "2c", "1/3", "2/3", 0.25], ["Co", "2a", 0, 0, 0], ["O", "6h", 0.8451, 0.6902, 0.25]], "relaxed_in": "r²SCAN+U (U = 2.3 eV on Co)", "starting_structure": "a guess, made by putting other elements into another crystal's structure, and relaxing or resizing it with learned potentials"}, "values": {"anisotropy_constant_MJ_per_m3": null}, "ground_state": {"method": "r²SCAN+U", "program": "dft", "energy_above_hull_meV_per_atom": 18, "magnetic_order": "ferromagnetic", "kind_of_order_is_decided_in_this_method": false}, "notes_on_the_results": {"notes": ["None of the figures below is given as a value, since r²SCAN loses the gap that the crystal has in its ground state.", "Spin–orbit coupling is added to the collinear state by second variation. In r²SCAN the spin moments within atomic spheres are Co 0.78; O 0.06 and 0.04 μB. This calculation leaves out the U, so its moments and gap differ from the ground state's. The net spin moment gives μ₀M = 0.20 T.", "The easiest direction comes out as c. Spins along [120] cost 0.44 meV per magnetic atom more, and along a, the hardest, 0.49. The barrier between the first two is K = 1.18 MJ/m³, to within about 0.08 from the k-points and their smearing.", "Orbital moments within atomic spheres, in second variation, with the spins along c and then along [120], and positive where parallel to the atom's spin: Co 0.066 and 0.020; O 0.003 and 0.003 μB.", "The remaining notes are on the crystal's structure and ground state.", "Another structure of this formula, one built by analogy with a form of BaSr₃Co₄O₁₂, in space group Pnma, lies 15 meV per atom below the crystal.", "The magnetic order is undecided, since the lowest states are too close to rank with confidence.", "The gap depends on the order: in r²SCAN+U and on the same k-points, another state, with opposed spins and no net moment, has a gap that is 0.09 eV wider."]}, "run_times": {"this_property": ["r²SCAN single point with force-theorem magnetic anisotropy (10 atoms, 90 k-points, spin-polarised): 93 s on 4 vCPUs (AMD EPYC).", "r²SCAN single point with force-theorem magnetic anisotropy, 2 runs (10 atoms, 392 k-points, spin-polarised): 31 s and 87 s (3,136-point k-mesh for the non-self-consistent bands) on 16 vCPUs (AMD EPYC).", "pymatgen, Ewald sums of magnetic dipoles: 1 s on 4 vCPUs (AMD EPYC).", "Together these used 38 vCPU-minutes."]}}